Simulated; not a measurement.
{"formula": "Ti2N", "space_group": "R-3m", "property": "Bader charges", "method": {"name": "r²SCAN, with Bader's analysis of the density", "program": "our DFT code", "known_error": "In our tests on over 100 crystals, our DFT code's and VASP's mean charges of an element differed by 0.01 e in the median, and by about 0.3 e at most, in perchlorates, where our DFT code's match a calculation with all the electrons."}, "notes": ["A Bader charge is not an oxidation state: in a salt it's usually smaller, and in an alloy it also counts how the atoms share the space.", "Our own script averages the atoms' charges, and gives any maximum of the density on a bond between two like atoms of a non-metal or metalloid to those atoms.", "Electrons between the atoms, as in an electride, count as an atom's unless the density has a maximum there."], "caution": "The crystal's structure or ground state is in some doubt; see the notes after the results.", "values": {"mean_charges_e": {"Ti": 0.99, "N": -1.99}, "mean_basin_volumes_Å3": {"Ti": 12.9, "N": 11.6}}, "structure": {"cell": {"a": 3.004, "c": 14.359}, "sites": [["Ti", "6c", 0, 0, 0.2543], ["N", "3a", 0, 0, 0]], "relaxed_in": "r²SCAN", "starting_structure": "a calculated one from the Alexandria database"}, "ground_state": {"method": "r²SCAN", "program": "our DFT code", "energy_above_hull_meV_per_atom": 77, "magnetic_order": "antiferromagnetic"}, "notes_on_the_results": {"notes": ["The remaining notes are on the crystal's structure and ground state.", "The crystal lies 77 meV per atom above another structure of this formula, a measured one (COD 1100031) in space group P4_2/mnm.", "DFT often gives a metal weak moments that the real one lacks, so this one's may not be real."]}, "run_times": {"this_property": ["Our DFT code, r²SCAN single point with Bader charges (6 atoms, 3,456 k-points, spin-polarised): 18 s on 16 vCPUs (AMD EPYC)."]}}